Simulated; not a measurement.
{"formula": "RbNaNpCl5", "space_group": "C2/c", "property": "Bader charges", "method": {"name": "r²SCAN+U (U = 1 eV on Np), with Bader's analysis of the density", "program": "our DFT code", "known_error": "In our tests on over 100 crystals, our DFT code's and VASP's mean charges of an element differed by 0.01 e in the median, and by about 0.3 e at most, in perchlorates, where our DFT code's match a calculation with all the electrons."}, "notes": ["A Bader charge is not an oxidation state: in a salt it's usually smaller, and in an alloy it also counts how the atoms share the space.", "Our own script averages the atoms' charges, and gives any maximum of the density on a bond between two like atoms of a non-metal or metalloid to those atoms.", "The values leave out spin–orbit coupling.", "The remaining notes are on the crystal's structure and ground state.", "The ground state's moments on neptunium are the spins alone, without the orbital moments that spin–orbit coupling brings. The real moments on neptunium, and their order, may be quite different, or they may vanish.", "With spin–orbit coupling a gap in r²SCAN+U is usually too narrow, so it needn't be nearer the real one than the gap without.", "r²SCAN+U can choose the wrong magnetic order, or give one to a crystal that really has none."], "caution": "The crystal's structure or ground state is in some doubt; see the notes after the results.", "structure": {"cell": {"a": 8.976, "b": 12.877, "c": 10.189, "beta": 111}, "sites": [["Rb", "4e", 0, 0.3467, 0.25], ["Na", "4e", 0, 0.6812, 0.25], ["Np", "4a", 0, 0, 0], ["Cl", "4e", 0, 0.0865, 0.25], ["Cl", "8f", 0.1128, 0.193, 0.6023], ["Cl", "8f", 0.1875, 0.4467, 0.9468]], "relaxed_in": "r²SCAN+U (U = 1 eV on Np)", "starting_structure": "a calculated one from the Alexandria database"}, "values": {"mean_charges_e": {"Rb": 0.9, "Na": 0.89, "Np": 2.12, "Cl": -0.78}, "mean_basin_volumes_Å3": {"Rb": 30.6, "Na": 10.3, "Np": 21.3, "Cl": 38.5}}, "ground_state": {"method": "r²SCAN+U", "program": "our DFT code", "energy_above_hull_meV_per_atom": 71, "magnetic_order": "ferromagnetic", "kind_of_order_is_decided_in_this_method": false}, "notes_on_the_results": {"notes": ["The basins leave out 7% of the cell, where the density is under 0.001 electrons per bohr³.", "The remaining notes are on the crystal's structure and ground state.", "The magnetic order is undecided, since the lowest states are too close to rank with confidence."]}, "run_times": {"this_property": ["Our DFT code, r²SCAN+U single point with Bader charges (16 atoms, 96 k-points, spin-polarised): 45 s on 16 vCPUs (AMD EPYC)."]}}